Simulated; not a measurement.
{"formula": "MgFe2O4", "space_group": "Cmcm", "property": "surface energy and band edges", "of": {"face": "(0 0 1)", "terminations": ["MgO, with O at 1.32 Å beneath it as cut", "O, with Fe at 0.40 Å beneath it as cut"]}, "method": {"name": "r²SCAN+U (U = 2.5 eV on Fe) on a slab, with HSE06 for the band edges that are marked so", "program": "dft", "known_error": "Magnets with a gap are untested, and on ten faces of other crystals ionisation energies were on average 0.8 eV too low in r²SCAN and 0.4 eV off in HSE06, and up to 1.7 and 1.1 too low. No slab in those tests had a U."}, "notes": ["The slab was started in the crystal's magnetic order, and no other was tried at the face.", "The band edges are the crystal's own, and leave out the face's states in the gap, which either side may hold.", "The moments are sizes, for each element's outermost atoms, however deep those lie. Each is within a sphere whose radius is about 0.4 of its atom's shortest bond, so a change in that bond at the face changes the value by that alone.", "The slab's two sides differ, so its energy and stress are their means, and any pair of numbers is in the order of the terminations.", "With a U, the d or f electrons at a face may have several states, and no other was sought.", "The slab is bare and stoichiometric. A learned potential (PET-OMat) chose its cut and starting positions, from which r²SCAN+U relaxed it, with its middle held. A reconstruction may have been missed.", "The remaining notes are on the crystal's structure and ground state.", "In our tests on oxides, the gap in r²SCAN with a U missed measured ones by 0.5 eV on average, and was about as often too wide as too narrow.", "r²SCAN+U can choose the wrong magnetic order, or give one to a crystal that really has none."], "values": {"mean_surface_energy_J_per_m2": 1.25, "ionisation_energy_eV": [6.42, 6.75], "electron_affinity_eV": [4.64, 4.97], "ionisation_energy_hse06_eV": [7.16, 7.41], "electron_affinity_hse06_eV": [4.5, 4.75], "filled_surface_states_above_valence_top_eV": 0.58, "mean_tensile_surface_stress_averaged_over_directions_N_per_m": -2.1, "outer_atoms_move_out_from_slab_middle_A": [{"Mg": -0.45, "O": -0.06}, {"O": -0.04}], "moment_within_spheres_of_topmost_atoms_μB": [{"Fe": 3.76}, {"Fe": 3.79}], "their_moment_within_spheres_in_the_crystal_μB": [{"Fe": 3.91}, {"Fe": 3.91}]}, "structure": {"cell": {"a": 2.89, "b": 9.626, "c": 9.823}, "sites": [["Mg", "4c", 0, 0.1142, 0.25], ["Fe", "8f", 0, 0.368, 0.0754], ["O", "4a", 0, 0, 0], ["O", "4c", 0, 0.4627, 0.25], ["O", "8f", 0, 0.2735, 0.6158]], "relaxed_in": "r²SCAN+U (U = 2.5 eV on Fe)", "starting_structure": "a calculated one from the Open Quantum Materials Database", "slab": {"atoms": 84, "thickness_A": 29.5, "surface_cell": {"a": 2.89, "b": 9.63, "gamma": 90.0}}}, "ground_state": {"method": "r²SCAN+U", "program": "dft", "energy_above_hull_meV_per_atom": 100, "magnetic_order": "antiferromagnetic"}, "notes_on_the_results": {"notes": ["The cut breaks 14.4 Mg–O (2.24 Å) and 7.2 Fe–O (1.94 Å) bonds per nm², besides 7.2 Mg–O (2.69 Å) contacts, for the two new faces together.", "The remaining notes are on the crystal's structure and ground state.", "The crystal lies 100 meV per atom above another structure of this formula, one from the Materials Project in space group P4_122."]}, "run_times": {"this_property": ["The learned potential PET-OMat, first guess at the structure, which DFT may not use (28 atoms): 10 s on 4 vCPUs (Intel Xeon).", "The learned potential PET-OMat, screening and relaxations of candidate slabs, 5 runs: from 11 s (at most 96 atoms) to 9.6 min (at most 200 atoms, 9 faces) on 16 vCPUs, summing to 16 min.", "r²SCAN+U relaxation in a fixed cell, 2 runs (spin-polarised, cell with vacuum): 34 s (56 atoms, 12 k-points, 5 steps) and 2.1 min (140 atoms, 4 k-points, 4 steps) on 16 vCPUs (AMD EPYC).", "r²SCAN+U single point (140 atoms, 6 k-points, spin-polarised, cell with vacuum): 1.8 min on 16 vCPUs (AMD EPYC).", "r²SCAN+U single point, 2 runs (28 atoms, spin-polarised): 35 s (72 k-points) and 42 s (63 k-points) on 4 vCPUs.", "r²SCAN+U single point (56 atoms, 21 k-points, spin-polarised, cell with vacuum): 4 s on one H100 GPU.", "r²SCAN+U relaxation in a fixed cell, 4 runs (spin-polarised, cell with vacuum): from 1.7 min (112 atoms, 4 k-points, 6 steps) to 5.8 min (224 atoms, 4 k-points, 5 steps) on 16 vCPUs (AMD EPYC), summing to 13 min.", "r²SCAN+U single point, 9 runs (spin-polarised): from 12 s (28 atoms, 81 k-points) to 3.9 min (224 atoms, 6 k-points, cell with vacuum) on 16 vCPUs (AMD EPYC), summing to 12 min.", "r²SCAN+U single point with band energies, 3 runs (spin-polarised, cell with vacuum): from 3.5 min (168 atoms, 9 k-points, bands at 12 k-points) to 8.3 min (224 atoms, 6 k-points, bands at 12 k-points) on 16 vCPUs (AMD EPYC), summing to 15 min.", "r²SCAN+U single point with band energies (28 atoms, 32 k-points, bands at 1 k-point, spin-polarised): 18 s on 4 vCPUs (AMD EPYC).", "HSE06 single point with band energies (28 atoms, 32 k-points, bands at 1 k-point, spin-polarised): 60 s on 16 vCPUs (AMD EPYC).", "HSE06 single point, 3 runs (spin-polarised, cell with vacuum): from 3.1 min (56 atoms, 10 k-points) to 9.5 min (112 atoms, 4 k-points) on 16 vCPUs (AMD EPYC), summing to 19 min.", "Together these used 22 vCPU-hours and 4 s of an H100.", "These runs were for 3 cuts of its faces together."]}}